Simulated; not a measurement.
{"formula": "Ca2SnO4", "space_group": "Pbam", "property": "Bader charges", "method": {"name": "r²SCAN, with Bader's analysis of the density", "program": "our DFT code", "known_error": "In our tests on over 100 crystals, our DFT code's and VASP's mean charges of an element differed by 0.01 e in the median, and by about 0.3 e at most, in perchlorates, where our DFT code's match a calculation with all the electrons."}, "notes": ["A Bader charge is not an oxidation state: in a salt it's usually smaller, and in an alloy it also counts how the atoms share the space.", "Our own script averages the atoms' charges, and gives any maximum of the density on a bond between two like atoms of a non-metal or metalloid to those atoms.", "The values leave out spin–orbit coupling.", "The remaining notes are on the crystal's structure and ground state.", "The gap in r²SCAN is typically 20 to 30% too narrow, by our tests."], "values": {"mean_charges_e": {"Ca": 1.57, "Sn": 2.49, "O": -1.41}, "mean_basin_volumes_Å3": {"Ca": 11.7, "Sn": 10.4, "O": 14.4}}, "structure": {"cell": {"a": 5.745, "b": 9.714, "c": 3.266}, "sites": [["Ca", "4g", 0.0703, 0.3183, 0], ["Sn", "2b", 0, 0, 0.5], ["O", "4g", 0.2274, 0.0484, 0], ["O", "4h", 0.1356, 0.8072, 0.5]], "relaxed_in": "r²SCAN", "starting_structure": "a measured one from the Crystallography Open Database"}, "ground_state": {"method": "r²SCAN", "program": "our DFT code", "energy_above_hull_meV_per_atom": 0, "magnetic_order": "none"}, "run_times": {"this_property": ["Our DFT code, r²SCAN single point with Bader charges (14 atoms, 210 k-points): 8 s on 4 vCPUs (AMD EPYC)."]}}